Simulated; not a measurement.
{"formula": "Sr3B6O11F2", "space_group": "P2_1", "property": "Pockels effect", "method": {"name": "r²SCAN perturbation theory for χ⁽²⁾, the Raman tensors, the Born charges and the vibrations at Γ, in a clamped cell at 0 K and at low optical frequency", "program": "The DFT code, with our own scripts for combining those by Veithen, Gonze and Ghosez's formula", "known_error": "In our tests on ten bulk crystals with gaps over 1.5 eV in r²SCAN, a main entry was typically 16% from the measured one and 0.6 to 1.3 times it, but three or four times off against films of AlN and GaN, and other entries were rougher."}, "notes": ["r is in Voigt's notation, with x along a, y along b and z normal to both. Symmetry gives the entries that aren't listed, and all change sign in the inverted crystal.", "Each largest value is over all polarisations of the light and directions of the field. The field's sense, which isn't given, is the one that makes r positive, and its parts' signs follow that.", "A field E changes the refractive index n by −n³rE/2.", "The electrons' and the ions' parts are given for the six largest entries only.", "The remaining notes are on the crystal's structure and ground state.", "The gap in r²SCAN is typically 20 to 30% too narrow, by our tests."], "structure": {"cell": {"a": 6.386, "b": 8.251, "c": 9.391, "beta": 101.55}, "sites": [["Sr", "2a", 0.0192, 0, 0.2369], ["Sr", "2a", 0.4354, 0.6391, 0.4683], ["Sr", "2a", 0.4536, 0.1555, 0.9474], ["B", "2a", 0.0094, 0.3154, 0.4439], ["B", "2a", 0.0698, 0.6382, 0.1436], ["B", "2a", 0.1044, 0.8607, 0.9369], ["B", "2a", 0.1078, 0.0988, 0.6272], ["B", "2a", 0.27, 0.3782, 0.2101], ["B", "2a", 0.3289, 0.8543, 0.7334], ["O", "2a", 0.0135, 0.1935, 0.7277], ["O", "2a", 0.0518, 0.4772, 0.4487], ["O", "2a", 0.0779, 0.0367, 0.9571], ["O", "2a", 0.0881, 0.292, 0.1628], ["O", "2a", 0.136, 0.7843, 0.079], ["O", "2a", 0.1622, 0.2111, 0.5148], ["O", "2a", 0.1809, 0.7518, 0.6281], ["O", "2a", 0.2726, 0.5435, 0.2003], ["O", "2a", 0.2959, 0.8265, 0.8785], ["O", "2a", 0.3075, 0.0237, 0.692], ["O", "2a", 0.4518, 0.295, 0.2727], ["F", "2a", 0.3357, 0.4404, 0.9021], ["F", "2a", 0.3722, 0.9209, 0.3884]], "relaxed_in": "r²SCAN", "starting_structure": "a measured one from the Crystallography Open Database"}, "values": {"largest_r_pm_per_V": 1.29, "largest_n3r_pm_per_V": 5.67, "largest_n3r_over_the_permittivity_along_the_field_pm_per_V": 0.78, "of_the_largest_r": {"light_polarised": "along b", "field": "along b", "electrons_part_pm_per_V": 0.61, "ions_part_pm_per_V": 0.67, "clamped_permittivity_along_the_field": 7.3, "vibrations_that_give_most": [{"frequency_cm-1": 260, "part_pm_per_V": 0.2, "kinetic_energy": "51% on F and 33% on O"}, {"frequency_cm-1": 122, "part_pm_per_V": 0.15, "kinetic_energy": "52% on Sr, 22% on F and 21% on O"}]}, "r_pm_per_V": {"r22": -1.29, "r61": 0.74, "r12": 0.63, "r41": 0.38, "r63": 0.36, "r52": 0.31, "r32": 0.22, "r43": 0.2}, "electrons_parts_pm_per_V": {"r22": -0.61, "r61": 0.41, "r12": 0.41, "r41": 0.29, "r63": 0.29, "r52": 0.29}, "ions_parts_pm_per_V": {"r22": -0.67, "r61": 0.32, "r12": 0.22, "r41": 0.09, "r63": 0.07, "r52": 0.02}, "refractive_indices_for_light_polarised": {"at θ = 34° from z and φ = 180° from x": 1.597, "at θ = 56° from z and φ = 0° from x": 1.639, "along b": 1.639}}, "ground_state": {"method": "r²SCAN", "program": "dft", "energy_above_hull_meV_per_atom": 0, "magnetic_order": "none"}, "notes_on_the_results": {"notes": ["The electrons' response keeps r²SCAN's own gap, which is about 6.1 eV on its k-mesh, though a mesh can miss the band edges. The cell is clamped, as above its acoustic resonances, so the part that a piezoelectric strain adds is left out.", "The product n³r is largest for about the same light and field as r.", "The ratio of n³r to the clamped permittivity along the field is largest for about the same light and field as r."]}, "run_times": {"this_property": ["r²SCAN DFPT Raman tensors and χ⁽²⁾ with their ground state (44 atoms, 12 k-points, 36-point k-mesh for the density and further k-points of its own for the field's response): 3.0 min on 16 vCPUs (AMD EPYC).", "r²SCAN DFPT Γ-point phonons, permittivity and Born charges with their ground state (44 atoms, 24 k-points, further k-points of its own for the field's response): 3.6 min on 16 vCPUs (AMD EPYC).", "Together these used 1.8 vCPU-hours."]}}